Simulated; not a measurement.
{"formula": "Ag2BiZnF8", "space_group": "P2/m", "property": "lattice thermal conductivity", "of": {"temperature_K": 300}, "method": {"name": "harmonic phonons by finite displacements in r²SCAN", "program": "Our DFT code for the forces and phonopy 4.13 for the interpolation, with our own scripts for the force constants and sums", "known_error": "In our tests of r²SCAN, 11 of 136 crystals with a measured structure had an imaginary mode, and in 7 crystals whose lowest mode was at 20i to 73i cm⁻¹, VASP's lay within 9 cm⁻¹ of it."}, "notes": ["Wavevectors q are in the reciprocal axes of the conventional cell.", "The vibrations are calculated without spin–orbit coupling, which can shift them with such heavy atoms.", "The remaining notes are on the crystal's structure and ground state.", "r²SCAN can choose the wrong magnetic order, or give one to a crystal that really has none."], "caution": "Some of these results are doubtful; see the notes after them.", "structure": {"cell": {"a": 4.47, "b": 7.002, "c": 5.442, "beta": 96.62}, "sites": [["Ag", "2i", 0, 0.2665, 0], ["Bi", "1g", 0.5, 0, 0.5], ["Zn", "1h", 0.5, 0.5, 0.5], ["F", "2m", 0.0495, 0, 0.2465], ["F", "2n", 0.1122, 0.5, 0.275], ["F", "4o", 0.4127, 0.2672, 0.7218]], "relaxed_in": "r²SCAN", "starting_structure": "a calculated one from the Alexandria database"}, "values": {"conductivity_W_per_m_K": null}, "ground_state": {"method": "r²SCAN", "program": "our DFT code", "energy_above_hull_meV_per_atom": 78, "magnetic_order": "ferromagnetic", "kind_of_order_is_decided_in_this_method": false}, "notes_on_the_results": {"notes": ["No conductivity was calculated, since the Boltzmann equation needs every phonon to be real.", "With so small a gap the electrons are smeared by 0.15 eV, as a metal's are, which can put some of them across it.", "There are imaginary modes at 8 of the 8 wavevectors that were calculated. The lowest calculated mode is 77i cm⁻¹ at q = (1/2, 0, 1/2). It has 98% of its kinetic energy on F. F moves furthest. So the crystal would distort at 0 K, unless zero-point motion prevents it. Heat can make such a structure stable, which harmonic phonons can't show.", "The remaining notes are on the crystal's structure and ground state.", "The magnetic order is undecided, since the lowest states are too close to rank with confidence.", "The gap depends on the order: in r²SCAN and on the same k-points, another state, with opposed spins and no net moment, has a gap that is 0.10 eV wider.", "Without a U, the gap in r²SCAN of a compound with moments on an open d shell can be several times too narrow."]}, "run_times": {"this_property": ["Our DFT code, r²SCAN single point, 104 runs (spin-polarised): from 23 s (12 atoms, 384 k-points) to 2.2 min (24 atoms, 192 k-points) on 16 vCPUs (AMD EPYC), summing to 2.1 h.", "phonopy, phonon spectrum and thermal properties from given force constants (12 atoms): 2 s on 4 vCPUs (AMD EPYC).", "phonopy, phonon density of states from given force constants (12 atoms): 1 s on 4 vCPUs (AMD EPYC).", "Together these used 34 vCPU-hours."]}}